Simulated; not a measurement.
{"formula": "VB2", "space_group": "P6/mmm", "property": "vacancy", "of": {"defect": "B vacancy", "charge": 0}, "method": {"name": "r²SCAN supercell, relaxed in a fixed cell", "program": "dft", "known_error": "In 25 pure metals the vacancy's energy was 0.3 eV from the measured one on average and up to 1.1 eV off; no alloy or metallic compound was checked, and of magnetic compounds only two oxides, whose O vacancies were 0.3 and 0.9 eV too high."}, "notes": ["It is in a supercell of 90 atoms that repeats every 9.4 Å.", "In the compound the chemical potential of B is at most its element's, and wherever it is lower, the vacancy costs less by as much."], "values": {"formation_energy_with_its_atom_put_in_its_element_eV": 0.76, "the_same_with_no_atom_moved_eV": 0.85, "element_as": "α-rhombohedral B (space group R-3m)", "change_of_net_moment_muB": 0.0}, "structure": {"cell": {"a": 2.986, "c": 3.013}, "sites": [["V", "1a", 0, 0, 0], ["B", "2d", "1/3", "2/3", 0.5]], "relaxed_in": "r²SCAN", "starting_structure": "a measured one from the Crystallography Open Database"}, "ground_state": {"method": "r²SCAN", "program": "dft", "energy_above_hull_meV_per_atom": 0, "magnetic_order": "none"}, "notes_on_the_results": {"notes": ["Relaxing moves the nearest atoms: 3 B by 0.05 Å inwards on average.", "A learned potential (PET-OMat) gave DFT its first guess, and found no other low minimum by pushing the atoms around this vacancy."]}, "run_times": {"this_property": ["The learned potential PET-OMat, relaxations of a supercell with a vacancy (89 atoms, 1 defect position): 18 s on 16 vCPUs (AMD EPYC).", "r²SCAN relaxation in a fixed cell, 2 runs (3×3×3 k-mesh, 4 steps): 3.0 min (89 atoms) and 8.4 min (90 atoms) on 16 vCPUs (AMD EPYC).", "r²SCAN single point, 4 runs (89 atoms): from 36 s (3×3×3 k-mesh) to 8.1 min (216 k-points) on 16 vCPUs (AMD EPYC), summing to 15 min.", "r²SCAN single point, 2 runs (3 atoms): 4 s (810 k-points) and 28 s (6,480 k-points) on 4 vCPUs.", "Together these used 7.2 vCPU-hours.", "Its runs, timed or not, include those on the perfect crystal, but not any shared ones behind its element's energy."]}}